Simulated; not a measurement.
{"formula": "N3SO2F", "space_group": "Cc", "property": "refractive index and optical absorption", "method": {"name": "r²SCAN+rVV10 by independent particles, moved to HSE06's gap, without excitons, local fields, phonons or spin–orbit coupling", "program": "dft", "known_error": "In our tests on three crystals of molecules or rare-gas atoms the refractive index was 6 to 9% too high, partly because their relaxed cells are denser than the measured ones."}, "notes": ["Local fields, which are strong in a molecule or a molecular ion, would lower the index most along its bonds, and can halve the birefringence.", "The onsets rest on HSE06's gap, which is too narrow in such crystals, and leave out excitons, which lower a real edge and so take back much of that error, or reverse it. In our two tests, that gap lay 0.3 and 0.4 eV above the measured edge of absorption.", "Coordinates of k are in the reciprocal axes of the conventional cell.", "The remaining notes are on the crystal's structure and ground state.", "In a crystal of molecules, the gap in r²SCAN+rVV10 was typically 35 to 45% narrower than by G₀W₀ in our tests."], "caution": "Some of these results are doubtful; see the notes after them.", "structure": {"cell": {"a": 6.868, "b": 13.221, "c": 4.907, "beta": 121.28}, "sites": [["N", "4a", 0, 0.0904, 0], ["N", "4a", 0.1607, 0.1296, 0.0546], ["N", "4a", 0.3321, 0.1823, 0.131], ["S", "4a", 0.4863, 0.145, 0.9789], ["O", "4a", 0.089, 0.2667, 0.4465], ["O", "4a", 0.3727, 0.0724, 0.7324], ["F", "4a", 0.1799, 0.4124, 0.7738]], "relaxed_in": "r²SCAN+rVV10", "starting_structure": "a measured one from the Crystallography Open Database"}, "values": {"refractive_index_at_long_wavelengths": 1.65, "electronic_permittivity": 2.73, "refractive_index_at_589_nm": 1.68, "refractive_index_at_589_nm_by_polarisation": {"nearly perpendicular to the ab plane": 1.49, "along b": 1.62, "at 9° from a": 1.89}, "birefringence_at_long_wavelengths": 0.363, "birefringence_at_589_nm": 0.394, "abbe_number": 41, "onset_of_direct_absorption_at_1_per_μm_eV": 6.15, "onset_above_band_gap_eV": 0.08, "onset_of_direct_absorption_at_10_per_μm_eV": 6.82, "direct_absorption_at_589_nm_per_μm": 0, "efficiency_of_an_ideal_solar_cell_0.5_μm_thick_by_direct_absorption_percent": 0.0}, "ground_state": {"method": "r²SCAN+rVV10", "program": "dft", "energy_above_hull_meV_per_atom": 343, "magnetic_order": "none"}, "notes_on_the_results": {"notes": ["Every transition is moved up by 1.19 eV, which makes the least direct gap 6.14 eV, as in HSE06. The band gap in HSE06 is 6.07 eV, and without phonons nothing is absorbed between the two.", "The transition across r²SCAN+rVV10's least direct gap, at the zone-boundary point k = (0, 1, 0), is weak: its Kane energy 2|p|²/m is 0.09 eV, as a mean over polarisations. The first transition at that point whose mean Kane energy is 1 eV or more lies 1.05 eV higher.", "Some polarisation reaches 1 per μm at 6.14 eV, but from 6.59 to 6.77 eV none does, and only at 6.85 eV do they all. The first polarisation lies at 10° from a and the last nearly perpendicular to the ab plane, 71° apart. In between, the strongest absorption falls back to 0.00 per μm, at 6.70 eV.", "Up to 13 eV, the mean ε₂, smoothed by 0.1 eV, has 6 peaks, of which the lowest in energy and the most prominent are 0.33 at 6.4 eV, 9.5 at 7.3 eV, 2.9 at 7.9 eV and 3.7 at 11.9 eV.", "A weaker band lies below the main absorption, and the onset at 1 per μm may be either's.", "The remaining notes are on the crystal's structure and ground state.", "Its volume ends 6% smaller than in the measured structure from which it began. The calculation leaves out thermal and zero-point expansion."]}, "run_times": {"this_property": ["HSE06 single point with band energies (14 atoms, 36 k-points, bands at 5 k-points): 23 s on 16 vCPUs (AMD EPYC).", "r²SCAN+rVV10 single point with independent-particle optics (14 atoms, 90 k-points, 82 bands, k·p interpolation between the k-points): 84 s on 4 vCPUs (Intel Xeon).", "r²SCAN+rVV10 single point with independent-particle optics (14 atoms, 90 k-points, 1 k-point for the optics, 27 empty bands): 78 s on 4 vCPUs (Intel Xeon).", "Together these used 17 vCPU-minutes."]}}